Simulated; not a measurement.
{"formula": "K2Mn3I8", "space_group": "C2/m", "property": "Bader charges", "method": {"name": "r²SCAN+U+rVV10 (U = 1.7 eV on Mn), with Bader's analysis of the density", "program": "our DFT code", "known_error": "In our tests on over 100 crystals, our DFT code's and VASP's mean charges of an element differed by 0.01 e in the median, and by about 0.3 e at most, in perchlorates, where our DFT code's match a calculation with all the electrons."}, "notes": ["A Bader charge is not an oxidation state: in a salt it's usually smaller, and in an alloy it also counts how the atoms share the space.", "Our own script averages the atoms' charges, and gives any maximum of the density on a bond between two like atoms of a non-metal or metalloid to those atoms.", "The values leave out spin–orbit coupling.", "The remaining notes are on the crystal's structure and ground state.", "In our tests on five chlorides and bromides, the gap in r²SCAN with a U was up to 1.5 eV too narrow.", "With spin–orbit coupling a gap in r²SCAN+U+rVV10 is usually too narrow, so it needn't be nearer the real one than the gap without.", "r²SCAN+U+rVV10 can choose the wrong magnetic order, or give one to a crystal that really has none."], "caution": "The crystal's structure or ground state is in some doubt; see the notes after the results.", "values": {"mean_charges_e": {"K": 0.84, "Mn": 1.23, "I": -0.67}, "mean_basin_volumes_Å3": {"K": 22.5, "Mn": 13.8, "I": 49.0}}, "structure": {"cell": {"a": 16.816, "b": 8.496, "c": 7.419, "beta": 107.25}, "sites": [["K", "4i", 0.257, 0, 0.8332], ["Mn", "2a", 0, 0, 0], ["Mn", "4h", 0, 0.2596, 0.5], ["I", "4i", 0.1021, 0, 0.3992], ["I", "4i", 0.3905, 0, 0.5602], ["I", "8j", 0.099, 0.2413, 0.8948]], "relaxed_in": "r²SCAN+U+rVV10 (U = 1.7 eV on Mn)", "starting_structure": "a calculated one from the Alexandria database"}, "ground_state": {"method": "r²SCAN+U+rVV10", "program": "our DFT code", "energy_above_hull_meV_per_atom": 40, "magnetic_order": "antiferromagnetic"}, "notes_on_the_results": {"notes": ["The basins leave out 5% of the cell, where the density is under 0.001 electrons per bohr³.", "The remaining notes are on the crystal's structure and ground state.", "The ground state's band edges weren't searched for again with spin–orbit coupling, so its gap with that may be too wide."]}, "run_times": {"this_property": ["Our DFT code, r²SCAN+U+rVV10 single point with Bader charges (26 atoms, 50 k-points, spin-polarised): 5.0 min on 16 vCPUs (Intel Xeon)."]}}